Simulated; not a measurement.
{"material": "amorphous B₀.₉Ca₀.₁O₁.₄₅ on GaSb", "family": "amorphous insulators on silicon, germanium and other cubic channels", "design": {"channel": "GaSb", "host": "B", "guest": "Ca", "share": 0.1, "nitrogen": 0}, "what": "one cell of amorphous B₀.₉Ca₀.₁O₁.₄₅", "formula": "Ca5B48O77", "method": "Quenched from the melt with the learned potential PET-MAD, which also gave the vibrations, and relaxed with its cell in r²SCAN (our DFT code). The gap with vibrations is from one snapshot, so its difference from the gap at rest is noisy. A gap is at Γ. It passes over one filled level for every 20 anions, and up to as many empty ones that are spread over fewer than ten atoms. The optical permittivity is from r²SCAN in VASP.", "check_against_measurements": {"summary": "This method failed its check, against internal photoemission from one group on 12 channels and photoemission from seven groups on silicon. Between channels, a change in the insulator's conduction edge over the channel's valence edge was 0.68 eV off (root mean square), where 0.5 was allowed and predicting no change gives 0.70. A change of insulator was 0.69 eV off for electrons, against 0.64, and 0.87 for holes, against 0.92. Without silica, both were about twice as far off as predicting no change. Against internal photoemission, the conduction edges of insulators other than silica lay 0.5 eV too low on silicon, on average, and 0.5 eV too high on germanium. Barriers for holes were 0.7 eV too high on average, and Al₂O₃'s and HfO₂'s on silicon 0.9 to 2.3 eV too high. Nine of the alloy channels weren't compared, SiGe among them. The channel's gap, which the barrier for electrons subtracts, is unchecked, as are the density, the permittivity and the bonds.", "properties": {}}, "caveats": ["By our own rule, a cell is partly crystallised if its cations' strongest Bragg peak is over half a perfect crystal's. Glassy ones have 0.15 to 0.4 of it, and some lie between.", "The hybrid's gaps of these glasses can miss those of real films by about 2 eV either way. Silica's is 9.9 eV against a measured 8.9 (Afanas'ev and Stesmans, 2000)."], "quench_ps": 14.4, "partly_crystallised": false, "density_g_cm3": 1.894, "optical_permittivity_zz": 2.129, "gap_ev": {"r2scan": 5.635, "hse06": 6.675, "dielectric_dependent_pbe0": 9.557, "dielectric_dependent_pbe0_with_vibrations": 9.379}, "cations": {"B": {"anions_around": 2.979, "median_bond_angstrom": 1.368}, "Ca": {"anions_around": 6.0, "median_bond_angstrom": 2.395}}, "largest_force_left_ev_angstrom": 0.954, "structure_from_learned_potential": {"lattice_angstrom": [[12.307, 0.0, 0.0], [0.0, 12.307, 0.0], [0.0, 0.0, 12.307]], "sites_fractional": [["O", 0.2912, 0.6227, 0.4628], ["O", 0.5318, 0.5411, 0.516], ["O", 0.9693, 0.5255, 0.4059], ["O", 0.8812, 0.5579, 0.6743], ["B", 0.1509, 0.2014, 0.0712], ["O", 0.3038, 0.1228, 0.524], ["O", 0.3117, 0.9346, 0.4659], ["O", 0.0951, 0.9067, 0.0768], ["O", 0.6174, 0.0033, 0.0159], ["B", 0.8607, 0.8361, 0.7598], ["Ca", 0.0915, 0.443, 0.3035], ["B", 0.4876, 0.4726, 0.4416], ["Ca", 0.7909, 0.8285, 0.5076], ["B", 0.9063, 0.0798, 0.5271], ["B", 0.1712, 0.6137, 0.7269], ["B", 0.6194, 0.4874, 0.7895], ["O", 0.5742, 0.7568, 0.0638], ["O", 0.2411, 0.1164, 0.3403], ["B", 0.322, 0.5659, 0.3702], ["B", 0.5658, 0.1095, 0.3449], ["O", 0.9507, 0.0516, 0.7654], ["O", 0.5363, 0.2143, 0.3273], ["O", 0.2572, 0.2216, 0.0921], ["O", 0.2822, 0.1213, 0.8851], ["B", 0.3048, 0.1609, 0.4185], ["B", 0.5081, 0.2676, 0.0864], ["O", 0.256, 0.5577, 0.2815], ["Ca", 0.187, 0.2947, 0.6021], ["O", 0.735, 0.3403, 0.926], ["O", 0.7279, 0.5138, 0.783], ["O", 0.0466, 0.5289, 0.1478], ["B", 0.5168, 0.1531, 0.7984], ["O", 0.4188, 0.5122, 0.3639], ["O", 0.5308, 0.6637, 0.8514], ["B", 0.9951, 0.2346, 0.4477], ["B", 0.4701, 0.2777, 0.3896], ["O", 0.7224, 0.152, 0.0658], ["B", 0.9853, 0.5264, 0.696], ["O", 0.5785, 0.447, 0.8865], ["O", 0.5163, 0.3664, 0.4385], ["B", 0.8871, 0.2588, 0.2818], ["B", 0.9655, 0.978, 0.8461], ["O", 0.2692, 0.2667, 0.7565], ["O", 0.4662, 0.9047, 0.1268], ["O", 0.6567, 0.879, 0.4016], ["O", 0.0627, 0.6027, 0.7011], ["B", 0.6159, 0.9714, 0.3765], ["O", 0.6225, 0.1652, 0.8321], ["B", 0.0717, 0.0046, 0.0308], ["O", 0.3634, 0.5361, 0.1173], ["O", 0.0812, 0.2949, 0.4415], ["O", 0.741, 0.0118, 0.8666], ["B", 0.0639, 0.8289, 0.5986], ["O", 0.5455, 0.0464, 0.4354], ["B", 0.476, 0.8099, 0.0759], ["O", 0.8046, 0.1756, 0.7863], ["O", 0.5277, 0.1586, 0.0816], ["B", 0.3355, 0.0288, 0.9159], ["O", 0.8911, 0.235, 0.0608], ["O", 0.5789, 0.3432, 0.0432], ["B", 0.3258, 0.2065, 0.8219], ["B", 0.2558, 0.0321, 0.2699], ["O", 0.3618, 0.256, 0.4021], ["O", 0.2564, 0.3898, 0.1919], ["O", 0.387, 0.9668, 0.8386], ["O", 0.2483, 0.6111, 0.6467], ["O", 0.0778, 0.285, 0.0616], ["B", 0.1703, 0.8961, 0.1593], ["B", 0.7734, 0.5434, 0.6843], ["O", 0.7941, 0.2302, 0.2282], ["O", 0.7056, 0.5563, 0.5968], ["B", 0.8199, 0.4132, 0.9274], ["B", 0.913, 0.1561, 0.7763], ["O", 0.919, 0.6456, 0.0546], ["O", 0.988, 0.1476, 0.5271], ["O", 0.4913, 0.0771, 0.7206], ["B", 0.6324, 0.3717, 0.9514], ["B", 0.5977, 0.5276, 0.6029], ["O", 0.0046, 0.01, 0.9428], ["B", 0.7989, 0.2075, 0.1195], ["B", 0.3806, 0.9761, 0.1195], ["B", 0.0161, 0.5806, 0.0613], ["O", 0.5556, 0.4883, 0.6991], ["O", 0.3299, 0.9951, 0.0222], ["O", 0.2308, 0.4522, 0.5316], ["O", 0.983, 0.2412, 0.7674], ["Ca", 0.3206, 0.789, 0.5729], ["O", 0.8982, 0.2402, 0.3885], ["O", 0.4408, 0.2198, 0.8412], ["O", 0.0119, 0.4164, 0.7061], ["B", 0.2525, 0.5542, 0.5483], ["B", 0.8245, 0.6046, 0.023], ["O", 0.3425, 0.9767, 0.6494], ["B", 0.3207, 0.0094, 0.54], ["B", 0.2984, 0.4971, 0.1905], ["O", 0.1696, 0.9656, 0.2455], ["O", 0.2518, 0.821, 0.1506], ["O", 0.4199, 0.3096, 0.1362], ["B", 0.9022, 0.603, 0.4094], ["O", 0.9729, 0.8385, 0.5545], ["B", 0.7209, 0.1153, 0.8273], ["O", 0.6291, 0.0426, 0.2811], ["O", 0.9372, 0.8698, 0.8252], ["O", 0.3513, 0.0267, 0.2132], ["O", 0.9106, 0.3959, 0.8667], ["O", 0.0703, 0.5788, 0.9584], ["O", 0.7874, 0.7996, 0.7026], ["O", 0.2036, 0.7053, 0.0065], ["O", 0.9752, 0.2987, 0.2222], ["B", 0.4054, 0.0071, 0.7335], ["B", 0.1579, 0.6373, 0.931], ["B", 0.2796, 0.7568, 0.0633], ["O", 0.8352, 0.679, 0.4141], ["B", 0.9803, 0.2758, 0.112], ["O", 0.3896, 0.7485, 0.0374], ["O", 0.206, 0.6333, 0.8298], ["O", 0.7277, 0.663, 0.0202], ["O", 0.8116, 0.4954, 0.0005], ["O", 0.1549, 0.8198, 0.6441], ["O", 0.8286, 0.0177, 0.5291], ["O", 0.1162, 0.0966, 0.0722], ["O", 0.4653, 0.7558, 0.6818], ["B", 0.6896, 0.9548, 0.9482], ["B", 0.3096, 0.3066, 0.1396], ["O", 0.7159, 0.847, 0.9586], ["Ca", 0.4929, 0.5807, 0.0102], ["B", 0.6225, 0.1052, 0.06], ["B", 0.6755, 0.7604, 0.0152], ["B", 0.4966, 0.7112, 0.7672], ["B", 0.964, 0.3502, 0.7821]]}, "structure_after_r2scan": {"lattice_angstrom": [[12.467, 0.099, -0.335], [0.099, 12.264, 0.311], [-0.335, 0.311, 11.206]], "sites_fractional": [["O", 0.3013, 0.5989, 0.4572], ["O", 0.5775, 0.6007, 0.418], ["O", 0.944, 0.512, 0.4012], ["O", 0.8936, 0.613, 0.6747], ["B", 0.1468, 0.1718, 0.0759], ["O", 0.3651, 0.1185, 0.5448], ["O", 0.3583, 0.9499, 0.4473], ["O", 0.1196, 0.8847, 0.1395], ["O", 0.5942, 0.0165, 0.026], ["B", 0.8362, 0.8665, 0.7482], ["Ca", 0.087, 0.4126, 0.3602], ["B", 0.5072, 0.5256, 0.3723], ["Ca", 0.7866, 0.8269, 0.4807], ["B", 0.8627, 0.063, 0.5721], ["B", 0.187, 0.6097, 0.7472], ["B", 0.634, 0.4879, 0.7187], ["O", 0.5841, 0.6978, 0.0515], ["O", 0.3472, 0.1228, 0.3316], ["B", 0.3132, 0.5623, 0.3423], ["B", 0.5785, 0.1477, 0.3135], ["O", 0.9634, 0.0976, 0.8645], ["O", 0.5525, 0.2538, 0.3047], ["O", 0.2515, 0.2017, 0.085], ["O", 0.3, 0.0802, 0.8783], ["B", 0.3724, 0.1714, 0.4331], ["B", 0.4816, 0.288, 0.0501], ["O", 0.2259, 0.5391, 0.2743], ["Ca", 0.1307, 0.3301, 0.6733], ["O", 0.7213, 0.3639, 0.9368], ["O", 0.7377, 0.5238, 0.7424], ["O", 0.0763, 0.4871, 0.1603], ["B", 0.5102, 0.1443, 0.7963], ["O", 0.4156, 0.5566, 0.3052], ["O", 0.4823, 0.6314, 0.8276], ["B", 0.9603, 0.2167, 0.5027], ["B", 0.4941, 0.3167, 0.3762], ["O", 0.7061, 0.1661, 0.0547], ["B", 0.9903, 0.5685, 0.7172], ["O", 0.58, 0.4289, 0.7997], ["O", 0.5331, 0.4186, 0.3897], ["B", 0.872, 0.2491, 0.3039], ["B", 0.9563, 0.9884, 0.8823], ["O", 0.2429, 0.2588, 0.8045], ["O", 0.495, 0.8478, 0.1212], ["O", 0.6755, 0.9056, 0.3394], ["O", 0.079, 0.6292, 0.718], ["B", 0.6273, 0.9976, 0.3302], ["O", 0.6127, 0.1833, 0.8098], ["B", 0.0801, 0.9649, 0.0618], ["O", 0.2421, 0.5121, 0.0541], ["O", 0.0479, 0.2734, 0.5062], ["O", 0.7199, 0.0219, 0.8727], ["B", 0.054, 0.8444, 0.5184], ["O", 0.5853, 0.0732, 0.4088], ["B", 0.4907, 0.7482, 0.0807], ["O", 0.7964, 0.1892, 0.7999], ["O", 0.5133, 0.185, 0.0688], ["B", 0.3521, 0.9923, 0.9369], ["O", 0.8824, 0.2272, 0.0635], ["O", 0.5351, 0.3695, 0.9865], ["B", 0.3193, 0.1859, 0.8338], ["B", 0.3432, 0.0031, 0.3226], ["O", 0.4082, 0.2786, 0.4332], ["O", 0.2321, 0.3622, 0.1959], ["O", 0.394, 0.9157, 0.8645], ["O", 0.2538, 0.612, 0.6513], ["O", 0.0694, 0.2523, 0.0809], ["B", 0.2166, 0.887, 0.2035], ["B", 0.7879, 0.5891, 0.6595], ["O", 0.7805, 0.2337, 0.2357], ["O", 0.7294, 0.6252, 0.555], ["B", 0.7956, 0.4429, 0.954], ["B", 0.9036, 0.1866, 0.8263], ["O", 0.9291, 0.6053, 0.0981], ["O", 0.9451, 0.1266, 0.5862], ["O", 0.4968, 0.0423, 0.7548], ["B", 0.6153, 0.3814, 0.908], ["B", 0.6298, 0.5813, 0.5267], ["O", 0.0023, 0.9328, 0.9784], ["B", 0.7858, 0.2104, 0.117], ["B", 0.4254, 0.9297, 0.1456], ["B", 0.0252, 0.5566, 0.0763], ["O", 0.5837, 0.5133, 0.6096], ["O", 0.356, 0.9796, 0.0574], ["O", 0.1823, 0.4635, 0.5381], ["O", 0.9611, 0.2811, 0.8024], ["Ca", 0.3237, 0.7787, 0.5301], ["O", 0.8709, 0.2334, 0.4236], ["O", 0.4282, 0.2115, 0.8203], ["O", 0.0004, 0.4562, 0.7446], ["B", 0.24, 0.552, 0.5481], ["B", 0.8261, 0.6161, 0.0567], ["O", 0.3617, 0.9437, 0.653], ["B", 0.3634, 0.0073, 0.5463], ["B", 0.2024, 0.4749, 0.1647], ["O", 0.2396, 0.9687, 0.2745], ["O", 0.29, 0.8012, 0.1891], ["O", 0.3893, 0.3329, 0.0928], ["B", 0.9098, 0.6094, 0.3847], ["O", 0.9606, 0.8812, 0.5288], ["B", 0.7089, 0.1288, 0.8314], ["O", 0.6161, 0.0851, 0.2231], ["O", 0.9089, 0.9283, 0.7924], ["O", 0.4308, 0.9653, 0.2569], ["O", 0.8961, 0.4316, 0.9132], ["O", 0.0693, 0.5848, 0.9707], ["O", 0.7733, 0.8045, 0.6986], ["O", 0.2067, 0.7043, 0.0296], ["O", 0.9678, 0.2713, 0.2502], ["B", 0.4164, 0.9682, 0.7574], ["B", 0.1828, 0.5998, 0.9792], ["B", 0.2929, 0.7321, 0.0953], ["O", 0.8754, 0.7058, 0.3728], ["B", 0.9737, 0.251, 0.1293], ["O", 0.3956, 0.6904, 0.0692], ["O", 0.2321, 0.5929, 0.8587], ["O", 0.7745, 0.7149, 0.0519], ["O", 0.7676, 0.5282, 0.0177], ["O", 0.1483, 0.8096, 0.5102], ["O", 0.7814, 0.0085, 0.5628], ["O", 0.117, 0.0681, 0.0609], ["O", 0.4821, 0.7371, 0.6298], ["B", 0.6584, 0.9641, 0.9537], ["B", 0.2893, 0.2975, 0.1259], ["O", 0.6659, 0.8531, 0.9556], ["Ca", 0.4009, 0.5241, 0.9612], ["B", 0.607, 0.1156, 0.0842], ["B", 0.6738, 0.7563, 0.0221], ["B", 0.4825, 0.6852, 0.7298], ["B", 0.9463, 0.3888, 0.8228]]}, "run_times": ["r²SCAN and HSE06 on the channel's crystal in our DFT code (8 atoms): 64 s on 16 vCPUs (AMD EPYC).", "melt, quench and vibrations of the glass with PET-MAD, 6 runs (130 atoms): 1,151 to 3,018 s each on 4 vCPUs (AMD EPYC, Intel Xeon).", "r²SCAN relaxation of the glass in our DFT code, 6 runs (130 atoms): 598 to 2,719 s each on 16 vCPUs (AMD EPYC, Intel Xeon).", "levels of the glass in our DFT code, once with HSE06 and twice with dielectric-dependent PBE0, 6 runs (130 atoms): 242 to 724 s each on 16 vCPUs (AMD EPYC, Intel Xeon).", "melt and quench of the insulator on the channel with PET-MAD, 10 runs (296 atoms): 656 to 1,922 s each on 16 vCPUs (AMD EPYC, Intel Xeon).", "r²SCAN relaxation of the stack in our DFT code, 10 runs (296 atoms): 327 to 1,690 s each on 16 vCPUs (AMD EPYC, Intel Xeon)."]}